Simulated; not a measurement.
{"formula": "Cs2SnSe3", "space_group": "C2/m", "property": "refractive index and optical absorption", "method": {"name": "r²SCAN+rVV10 by independent particles, moved to HSE06's gap, without excitons, local fields, phonons or spin–orbit coupling", "program": "dft", "known_error": "In our tests on 54 crystals with direct gaps over 1.2 eV, it missed the refractive index measured below the gap by 3% on average, while Abbe numbers were about a quarter too high, and absorption near the edge was often only half the measured."}, "notes": ["The onsets share the error of HSE06's gap. In our tests on 150 semiconductors to which it gave 1 to 4 eV, HSE06 missed the measured gap by 0.3 eV on average, and was up to about 1 eV too narrow in ionic ones.", "The remaining notes are on the crystal's structure and ground state.", "The gap in r²SCAN+rVV10 is typically 20 to 30% too narrow, by our tests."], "values": {"refractive_index_at_long_wavelengths": 2.1, "electronic_permittivity": 4.4, "refractive_index_at_589_nm": 2.22, "refractive_index_at_589_nm_by_polarisation": {"along b": 2.13, "nearly perpendicular to the bc plane": 2.26, "at 7° from c": 2.28}, "birefringence_at_long_wavelengths": 0.121, "birefringence_at_589_nm": 0.14, "abbe_number": 9.8, "onset_of_direct_absorption_at_1_per_μm_eV": 2.92, "onset_above_band_gap_eV": 0.12, "onset_of_direct_absorption_at_10_per_μm_eV": 3.27, "direct_absorption_at_589_nm_per_μm": 0, "efficiency_of_an_ideal_solar_cell_0.5_μm_thick_by_direct_absorption_percent": 5.4}, "structure": {"cell": {"a": 14.515, "b": 7.469, "c": 10.479, "beta": 123.91}, "sites": [["Cs", "4i", 0.0863, 0, 0.3662], ["Cs", "4i", 0.3054, 0, 0.1792], ["Sn", "4i", 0.3794, 0, 0.8106], ["Se", "4g", 0, 0.2424, 0], ["Se", "4i", 0.1948, 0, 0.7707], ["Se", "4i", 0.3901, 0, 0.5834]], "relaxed_in": "r²SCAN+rVV10", "starting_structure": "a measured one from the Crystallography Open Database"}, "ground_state": {"method": "r²SCAN+rVV10", "program": "dft", "energy_above_hull_meV_per_atom": 0, "magnetic_order": "none"}, "notes_on_the_results": {"notes": ["Every transition is moved up by 0.57 eV, which makes the least direct gap 2.80 eV, as in HSE06. That is also its band gap.", "The transition across r²SCAN+rVV10's least direct gap, at Γ, is forbidden or nearly so: its Kane energy 2|p|²/m is under 0.01 eV. The first transition at that point whose mean Kane energy is 1 eV or more lies 0.09 eV higher.", "Some polarisation reaches 1 per μm at 2.89 eV, and at 3.05 eV all of them do, a spread of 0.16 eV. The first polarisation lies along b and the last at 3° from c, 90° apart.", "Up to 10 eV, the mean ε₂, smoothed, has 5 peaks, of which the lowest in energy and the most prominent are 2.8 at 3.6 eV, 3.1 at 4.4 eV, 8.1 at 6.1 eV and 6.4 at 7.1 eV.", "Sunlight (AM1.5G) offers 3.1 mA/cm² above the band gap of 2.80 eV, of which a film 500 nm thick on a mirror, with no reflection at its front, absorbs 2.3. With only the radiative loss of a perfect absorber with that gap, a film's efficiency would be 5.4%."]}, "run_times": {"this_property": ["HSE06 single point with band energies (12 atoms, 3×3×3 k-mesh, bands at 7 k-points): 62 s on 16 vCPUs (Intel Xeon).", "r²SCAN+rVV10 single point with independent-particle optics, 2 runs (12 atoms, 45 k-points): 44 s (1 k-point for the optics, 26 empty bands) and 16 min (79 empty bands) on 4 vCPUs (AMD EPYC).", "Together these used 83 vCPU-minutes."]}}